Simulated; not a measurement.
{"material": "amorphous Hf₅₅Al₄₅ oxide", "nominal_atomic_percent": {"Al": 16.22, "Hf": 19.82, "O": 63.96}, "how_its_cells_were_made": "The learned potential PET-MAD-S 1.6 cooled 6 melts of about 99 atoms (starting temperature 3800 to 4300 K) at 84 to 95 K/ps, with its pressure corrected to DFT's, to 45% of their starting temperature, and then to 300 K in a few ps. VASP, in r²SCAN+rVV10 without spin, then relaxed each glass's atoms and volume at 0 K. Springs kept the hot anions from pairing. So fast a quench leaves more disorder than a real glass has, and the composition may really crystallise or unmix.", "cell": "Number 1 of 6. One cell's values scatter about the glass's.", "atoms_in_the_cell": {"Al": 16, "Hf": 20, "O": 64}, "structure": {"method": "A learned potential's quench, last relaxed in r²SCAN+rVV10 by our DFT code.", "cubic_cell_side_angstrom": 10.331, "positions_angstrom": {"Al": [[1.51, 9.07, 1.66], [5.65, 1.32, 5.34], [5.86, 3.77, 4.29], [0.71, 6.8, 3.22], [9.2, 7.24, 7.79], [7.81, 6.32, 3.8], [7.46, 1.13, 1.23], [9.04, 9.03, 10.19], [6.5, 3.34, 10.12], [8.27, 3.87, 2.32], [1.9, 7.33, 7.41], [4.36, 1.04, 0.88], [1.37, 10.18, 8.79], [10.15, 5.65, 5.69], [1.96, 2.77, 9.5], [8.8, 0.72, 8.15]], "Hf": [[4.07, 6.34, 2.5], [7.34, 6.37, 0.36], [5.28, 9.11, 2.81], [4.57, 5.33, 9.17], [3.97, 9.34, 6.47], [5.15, 6.46, 5.87], [4.21, 2.97, 7.12], [2.82, 1.16, 3.93], [2.71, 4.2, 4.46], [0.48, 9.32, 5.56], [0.75, 2.1, 1.85], [0.7, 2.53, 6.58], [3.8, 8.16, 10.28], [1.23, 6.02, 10.24], [9.54, 3.68, 9.7], [7.44, 9.35, 5.67], [6.29, 9.15, 8.95], [8.95, 1.88, 4.38], [7.49, 4.06, 7.23], [8.87, 9.31, 2.68]], "O": [[4.63, 1.01, 6.78], [1.8, 9.16, 7.38], [9.84, 3.4, 2.85], [9.58, 6.09, 4.04], [7.33, 1.01, 5.26], [0.2, 1.94, 10.26], [6.74, 5.39, 4.88], [0.98, 7.16, 1.5], [5.63, 7.24, 9.51], [1.84, 1.48, 8.19], [7.76, 0.03, 10.12], [8.84, 5.73, 6.91], [2.88, 6.73, 8.81], [4.2, 0.49, 2.56], [1.03, 4.42, 5.56], [1.63, 0.38, 2.43], [5.62, 7.35, 1.66], [4.77, 7.46, 4.08], [9.14, 10.04, 4.56], [5.97, 8.21, 6.67], [0.51, 3.75, 8.21], [9.04, 1.07, 2.31], [4.32, 9.27, 8.46], [0.63, 1.56, 4.55], [8.1, 7.82, 9.07], [8.22, 7.98, 1.2], [5.84, 5.53, 7.54], [2.22, 5.94, 3.51], [8.02, 2.97, 0.8], [0.48, 8.52, 3.56], [7.27, 3.04, 3.48], [7.67, 5.5, 2.24], [3.36, 6.07, 0.6], [7.69, 4.68, 9.22], [7.33, 10.21, 7.59], [9.94, 0.8, 6.73], [6.96, 10.16, 2.41], [0.44, 7.0, 8.55], [3.44, 7.37, 6.43], [7.53, 8.05, 3.96], [4.6, 4.69, 3.41], [8.36, 2.44, 8.39], [2.61, 2.49, 5.79], [2.3, 2.91, 2.98], [1.26, 4.07, 0.35], [4.63, 2.33, 4.3], [0.83, 7.14, 5.96], [2.1, 9.28, 10.18], [5.65, 3.25, 8.58], [5.33, 9.91, 4.83], [3.25, 8.38, 2.0], [3.18, 3.88, 8.65], [6.09, 3.11, 6.04], [3.99, 4.7, 5.96], [5.72, 4.84, 0.42], [5.09, 9.72, 0.41], [2.93, 1.86, 0.36], [9.02, 3.28, 5.89], [5.88, 1.9, 0.68], [9.08, 8.46, 6.52], [2.49, 9.86, 5.09], [9.52, 5.59, 0.18], [10.17, 9.44, 1.14], [9.95, 9.87, 8.9]]}}, "density": {"method": "The volume that VASP's r²SCAN+rVV10 gave after the learned potential's quench.", "known_error": "It was 4% from the measured density (root mean square) in 45 oxide glasses and dense films.", "g_per_cm3": 7.57}, "thermal_conductivity": {"method": "Calculated by the harmonic theory of Allen and Feldman, in r²SCAN+rVV10 without spin, by our plane-wave PAW DFT code. That relaxed the cell's atoms again at its volume, to 0.003 eV/Å, and found its force constants by perturbation theory, at 500 eV and Γ. They were interpolated to 4×4×4 wavevectors, with the long-ranged forces of the Born charges. A mode's diffusivity sums its couplings to the others by the heat flux, and we gave that sum's delta function a Gaussian's standard deviation of 1.3 meV, which is four spacings of the lower half of the modes. The modes have Bose–Einstein statistics, and the structure is frozen at every temperature. Anharmonicity, the long free paths of sound waves, any electrons' heat and a film's interfaces are left out.", "known_error": "It usually reads low, and it failed its check on films. For about 55 bulk oxide glasses at room temperature, it gave a median 0.8 of the measured value, and 0.65 to 1.1 for eight in ten. About a quarter of those were measured as diffusivities, which we multiplied by our own heat capacities. For 19 oxide and nitride films the median was 0.8 too, but that range was 0.5 to 1.6, and it predicted the changes between one laboratory's films no better than assuming none. In–Zn and In–Ga–Zn oxides read 0.45 to 0.75, and no oxide of Hf or Zr could be checked. Other temperatures are nearly unchecked, and the cold values can be much lower still, as Si₃N₄'s was at 100 K.", "at_300_k_w_per_m_k": 0.988, "along_x_y_and_z_at_300_k_w_per_m_k": [1.03, 0.965, 0.97], "by_temperature_w_per_m_k": {"100 K": 0.403, "150 K": 0.608, "200 K": 0.773, "250 K": 0.897, "300 K": 0.988, "400 K": 1.11, "500 K": 1.17, "600 K": 1.21}}, "dielectric_response": {"method": "Perturbation theory in r²SCAN+rVV10 by our DFT code, on a shifted 2×2×2 mesh, with the ions' part from the harmonic modes at Γ. One soft mode can dominate that part in a cell.", "known_error": "These weren't themselves checked against measurements. In 356 oxide cells both constants were a median 2% above those of a method in VASP, whose static constant erred by about 25% against measured oxides. That one was 1.6 to 1.8 times too high for five of nine films with much La or Zr, and only 0.4 to 0.6 of the four highest measured constants, those of Nb₂O₅, SrTa₂O₆, LaLuO₃ and a bismuth borate.", "electronic_dielectric_constant": 3.93, "static_dielectric_constant": 17.1, "mean_born_charges_e": {"Al": 3.01, "Hf": 4.85, "O": -2.27}}, "run_times": ["r²SCAN+rVV10 relaxation, perturbation theory with a field and Allen–Feldman sums in our DFT code (100 atoms): 577 s on 16 vCPUs (AMD EPYC)."]}